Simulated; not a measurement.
{"formula": "YbRu2Si2", "space_group": "I4/mmm", "property": "plasma frequency and Fermi velocity", "method": {"name": "r²SCAN", "program": "The DFT code and BoltzTraP2 26.3.1", "known_error": "In our tests on 28 metals, its plasma frequencies missed the measured ones by 13% in the median and were mostly too high, most of all in the magnets Fe and FeSn, at 1.7 and 2.6 times the measured."}, "notes": ["BoltzTraP2 interpolated the bands from 2664 irreducible k-points. The sums over the Fermi surface are at 300 K, without spin–orbit coupling, averaged over magnetic domains. The plasma frequency is Drude's, unscreened. All electrons are taken to have one mean free path λ, which isn't calculated. Correlations that make electrons heavier are left out.", "These are the figures of the magnetic order that is given, and can change much with that order.", "The remaining notes are on the crystal's structure and ground state.", "r²SCAN binds trivalent Yb too weakly, by about 0.6 eV for each Yb atom beyond its usual error, and divalent YbCl₂ by 0.4, in our tests against measurement. It also puts Yb's filled 4f levels too high, which narrows the gap of a compound of divalent Yb or closes it."], "caution": "The crystal's structure or ground state is in some doubt; see the notes after the results.", "structure": {"cell": {"a": 4.167, "c": 9.524}, "sites": [["Yb", "2a", 0, 0, 0], ["Ru", "4d", 0, 0.5, 0.25], ["Si", "4e", 0, 0, 0.3664]], "relaxed_in": "r²SCAN", "starting_structure": "a calculated one from the Materials Project"}, "values": {"plasma_frequency_eV": 2.65, "rms_fermi_velocity_1e5_m_per_s": 1.78, "resistivity_times_mean_free_path_1e-16_ohm_m2": 17.0, "lowest_plasma_frequency_eV": 2.19, "highest_plasma_frequency_eV": 2.85, "resistivity_times_mean_free_path_along_best_axis_1e-16_ohm_m2": 15.2, "resistivity_times_mean_free_path_along_worst_axis_1e-16_ohm_m2": 22.4}, "ground_state": {"method": "r²SCAN", "program": "dft", "energy_above_hull_meV_per_atom": 0, "magnetic_order": "antiferromagnetic"}, "notes_on_the_results": {"notes": ["The plasma frequency is 2.85 eV in the ab plane and 2.19 along c, with a root mean square of 2.65. On their own k-mesh, these sums have 1.39 states per eV and atom at the Fermi level.", "The resistivity times λ is 15.2 × 10⁻¹⁶ Ω m² in the ab plane and 22.4 along c, with a harmonic mean of 17.0.", "The remaining notes are on the crystal's structure and ground state.", "DFT often gives a metal weak moments that the real one lacks, so this one's may not be real.", "Spin–orbit coupling takes the ground state's density of states at the Fermi level from 1.16 to 1.77 per eV per atom. So large a change may come from a sharp peak, and is then unreliable.", "Spin–orbit coupling takes the ground state's largest spin moment from 0.36 to 0.24 μB."]}, "run_times": {"this_property": ["r²SCAN single point with band energies, 12 runs (10 atoms, 576 k-points, spin-polarised): from 7.7 min (bands at 320 k-points) to 11 min (bands at 533 k-points) on 16 vCPUs (AMD EPYC), summing to 1.8 h.", "BoltzTraP2, band interpolation and Boltzmann transport, 4 runs (10 atoms, 22 bands): from 8 s (134 irreducible k-points) to 39 s (2,664 irreducible k-points) on 4 vCPUs (Intel Xeon), summing to 67 s.", "Together these used 29 vCPU-hours."]}}